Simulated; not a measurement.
{"formula": "Zn2Ga6Sn", "space_group": "P4/mmm", "property": "plasma frequency and Fermi velocity", "method": {"name": "r²SCAN", "program": "The DFT code and BoltzTraP2 26.3.1", "known_error": "In our tests on 28 metals, its plasma frequencies missed the measured ones by 13% in the median and were mostly too high, most of all in the magnets Fe and FeSn, at 1.7 and 2.6 times the measured."}, "notes": ["BoltzTraP2 interpolated the bands from 5355 irreducible k-points. The sums over the Fermi surface are at 300 K, without spin–orbit coupling. The plasma frequency is Drude's, unscreened. All electrons are taken to have one mean free path λ, which isn't calculated. Correlations that make electrons heavier are left out.", "The remaining notes are on the crystal's structure and ground state.", "r²SCAN puts grey tin, the reference for Sn, about 0.1 eV per atom too far below white tin, the metal (against the real difference in Mehl et al., arXiv:2010.07168). So a metal's formation energy can be about 0.1 eV too high for each Sn atom, as our fit to measured intermetallics also finds, with a wide scatter. That changes its energy above the hull only where elemental Sn is a competing phase."], "structure": {"cell": {"a": 3.928, "c": 10.706}, "sites": [["Zn", "2g", 0, 0, 0.384], ["Ga", "1a", 0, 0, 0], ["Ga", "1c", 0.5, 0.5, 0], ["Ga", "4i", 0, 0.5, 0.2141], ["Sn", "1d", 0.5, 0.5, 0.5]], "relaxed_in": "r²SCAN", "starting_structure": "a calculated one from the Alexandria database"}, "values": {"plasma_frequency_eV": 9.47, "rms_fermi_velocity_1e5_m_per_s": 13.4, "resistivity_times_mean_free_path_1e-16_ohm_m2": 7.65, "lowest_plasma_frequency_eV": 8.14, "highest_plasma_frequency_eV": 10.07, "resistivity_times_mean_free_path_along_best_axis_1e-16_ohm_m2": 6.79, "resistivity_times_mean_free_path_along_worst_axis_1e-16_ohm_m2": 10.2}, "ground_state": {"method": "r²SCAN", "program": "dft", "energy_above_hull_meV_per_atom": 145, "magnetic_order": "none"}, "notes_on_the_results": {"notes": ["The plasma frequency is 10.07 eV in the ab plane and 8.14 along c, with a root mean square of 9.47. On their own k-mesh, these sums have 0.35 states per eV and atom at the Fermi level.", "The resistivity times λ is 6.79 × 10⁻¹⁶ Ω m² in the ab plane and 10.2 along c, with a harmonic mean of 7.65."]}, "run_times": {"this_property": ["r²SCAN single point with band energies (9 atoms, 256 k-points, bands at 56 k-points): 21 s on 4 vCPUs (Intel Xeon).", "r²SCAN single point with band energies, 14 runs (9 atoms, 256 k-points): from 5 s (bands at 132 k-points) to 69 s (bands at 1,339 k-points) on 16 vCPUs, summing to 4.8 min.", "BoltzTraP2, band interpolation and Boltzmann transport, 5 runs (9 atoms): from 15 s (10 bands, 315 irreducible k-points) to 41 s (11 bands, 1,956 irreducible k-points) on 4 vCPUs (AMD EPYC), summing to 2.0 min.", "BoltzTraP2, band interpolation and Boltzmann transport (9 atoms, 11 bands, 5,355 irreducible k-points): 2.8 min on 32 vCPUs (AMD EPYC).", "Together these used 2.9 vCPU-hours."]}}